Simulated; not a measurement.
{"formula": "Tl2Y2Te3S", "space_group": "P3m1", "property": "band gap", "method": {"name": "HSE06, without phonons or spin–orbit coupling, but for the values that name the coupling", "program": "dft", "known_error": "In our tests on 56 compounds of Tl, Pb or Bi, HSE06 without spin–orbit coupling missed the measured gap by 0.5 eV on average, and was usually too wide."}, "notes": ["The change that spin–orbit coupling makes to the gap is from HSE06 made self-consistent with it.", "In our tests on 16 gaps under 4 eV, HSE06 with the coupling was 0.2 eV narrower than measured on average, and it can be 1 eV narrower in an ionic crystal."], "structure": {"cell": {"a": 4.281, "c": 16.047}, "sites": [["Tl", "1a", 0, 0, 0], ["Tl", "1b", "1/3", "2/3", 0.4799], ["Y", "1c", "2/3", "1/3", 0.2209], ["Y", "1c", "2/3", "1/3", 0.7428], ["Te", "1a", 0, 0, 0.3366], ["Te", "1a", 0, 0, 0.6317], ["Te", "1b", "1/3", "2/3", 0.8567], ["S", "1b", "1/3", "2/3", 0.1401]], "relaxed_in": "r²SCAN+rVV10", "starting_structure": "a calculated one from the Open Quantum Materials Database"}, "values": {"band_gap_eV": 1.29, "gap_type": "indirect", "valence_top_at": "Γ", "conduction_bottom_at": "L", "least_direct_gap_eV": 2.4, "least_direct_gap_at": "Γ", "band_gap_with_spin_orbit_eV": 0.92, "least_direct_gap_with_spin_orbit_eV": 2.19}, "ground_state": {"method": "r²SCAN+rVV10", "program": "dft", "energy_above_hull_meV_per_atom": 40, "band_gap_eV": 1.03, "band_gap_with_spin_orbit_eV": 0.67, "magnetic_order": "none"}, "run_times": {"this_property": ["HSE06 single point with band energies, 2 runs (8 atoms): 28 s (16 k-points, bands at 2 k-points) and 73 s (98 k-points, bands at 4 k-points) on 16 vCPUs (Intel Xeon).", "HSE06+SOC single point with band energies (8 atoms, 16 k-points, bands at 2 k-points): 3.0 min on 16 vCPUs (Intel Xeon).", "Together these used 75 vCPU-minutes."]}}